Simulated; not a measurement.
{"formula": "Zr4Pt2N", "space_group": "Fd-3m", "property": "electric field gradients and quadrupole couplings", "method": {"name": "r²SCAN", "program": "dft", "known_error": "In our tests on 74 crystals, 83 quadrupole couplings of various elements lay typically 10% from the measured ones, and within 25% four times in five, though small ones can be far off."}, "notes": ["The gradients are for atoms at rest. Vzz is the tensor's principal value of largest size. A coupling is the size of eQVzz/h, for the isotope's tabulated quadrupole moment Q (Stone, IAEA, INDC(NDS)-0833, 2021). A site's number counts its element's sites in the structure's order.", "Spin–orbit coupling is left out, which can move the gradients at and beside Pt. In our tests it moved some heavy elements' by next to nothing, and Bi's in Bi₂Se₃ by over half."], "caution": "Some of these results are doubtful; see the notes after them.", "values": {"sites": {"Zr1": {"Vzz_1e21_V_per_m2": -2.22, "asymmetry": 0.0, "isotope": "91Zr", "quadrupole_coupling_size_MHz": 9.44, "highest_NQR_line_MHz": 2.83}, "Zr2": {"Vzz_1e21_V_per_m2": 7.24, "asymmetry": 0.33, "isotope": "91Zr", "quadrupole_coupling_size_MHz": 30.8, "highest_NQR_line_MHz": 9.05}, "Pt": {"Vzz_1e21_V_per_m2": null}, "N": {"Vzz_1e21_V_per_m2": 0.83, "asymmetry": 0.0, "Vzz_axis": "along ⟨111⟩", "isotope": "14N", "quadrupole_coupling_size_MHz": 0.41, "highest_NQR_line_MHz": 0.308}}}, "structure": {"origin_choice": 2, "cell": {"a": 12.514}, "sites": [["Zr", "16c", 0, 0, 0], ["Zr", "48f", 0.4427, 0.125, 0.125], ["Pt", "32e", 0.2194, 0.2194, 0.2194], ["N", "16d", 0.5, 0.5, 0.5]], "relaxed_in": "r²SCAN", "starting_structure": "a calculated one from the Materials Project"}, "ground_state": {"method": "r²SCAN", "program": "dft", "energy_above_hull_meV_per_atom": 1, "magnetic_order": "none"}, "notes_on_the_results": {"notes": ["In 10²¹ V/m², Vzz comes out as +23.9 (asymmetry 0.00) at Pt. That isn't given as a value, since it's what is left of large parts that cancel, on which our codes have disagreed.", "Among the atoms of N, Vzz lies along 4 different directions.", "By Löwdin's projections, N's p orbital along the axis of Vzz holds 1.39 electrons, and the two across it 1.42 each on average. These counts move charge from anions to cations, so they compare only between sites with like neighbours, and to about 0.03 electron. In our tests an imbalance of under 0.2 electron followed the gradient poorly.", "At Zr1 and Zr2, a coarser mesh of k-points may change the gradient by up to a quarter, or by 0.04 × 10²¹ V/m² where it is small."]}, "run_times": {"this_property": ["r²SCAN single point with electric field gradients (28 atoms, 6×6×6 k-mesh): 11 s on 16 vCPUs (AMD EPYC).", "r²SCAN single point with electric field gradients (28 atoms, 5×5×5 k-mesh): 24 s on 4 vCPUs (AMD EPYC).", "r²SCAN single point (28 atoms, 6×6×6 k-mesh): 20 s on 16 vCPUs (AMD EPYC).", "Together these used 9.9 vCPU-minutes."]}}